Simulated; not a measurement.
{"material": "amorphous SiO₂/largely crystalline HfO₂ with an oxide layer of 75% Y and 25% Mg", "family": "dipole layers between amorphous silica and largely crystalline hafnia", "design": {"dopant": "Mg", "codopant": "Y", "share": 75}, "added_cations_1e14_per_cm2": {"Mg": 1.81, "Y": 5.44}, "method": "Learned potentials made this structure. NEP89 quenched the two films, and PET-MAD relaxed them, and then, with every mass set to 25 u, melted the middle of the stack at 5000 K, held it at 3200 K for 4.5 ps, cooled it to 1400 K in 9 ps and then to 100 K, and relaxed it. r²SCAN at 500 eV (PAW, Γ point, dipole correction) then relaxed it for up to 12 steps, towards 0.12 eV/Å. Atoms tagged 0 stayed where the potentials put them, and those tagged 2 moved as one body. The undoped stacks' and crystalline oxides' values were calculated beforehand in the DFT code, with the same PAW files. A threshold shift is the vacuum step of a blank, which is the same stack with a layer of HfO₂, less this stack's.", "check_against_measurements": "This method missed its check: for six elements, differences between mean shifts were 0.32 V off, where 0.25 was allowed and predicting no change gives 0.44. That supports a large change's direction, and not its size. The other quantities are unchecked. Measured with Y alone, in other stacks: −0.14 V for 0.1 nm of its oxide, and −0.22 V for 0.7 nm (Zheng et al., IEEE Transactions on Electron Devices, 2022).", "limits": "There is no silicon channel, gate metal or fixed charge, and the layer was put at the interface by hand. The potentials have no explicit long-range electrostatics. PET-MAD's energies favour large dipoles more than r²SCAN's do, so it probably exaggerates differences between layers. The slab's free faces can set its gap. The melt's height is fixed by an assumed volume for each oxide, which the added thickness mostly repeats.", "note": "This is one small glass. Its step scatters from glass to glass by 0.6 to 1.2 V, depending on the layer, so only the mean of many is a prediction. A state's shares are as the DFT code divides it among the atoms, and another division would give other shares.", "zero_of_the_shifts": "The blank only adds HfO₂ to HfO₂, which should shift nothing, yet its vacuum step lies 0.26 ± 0.05 V from that of the stack with no layer, for an unknown cause. So the zero of these shifts is unsure by about that much, and those from the blank were mostly more negative than the measured ones.", "threshold_shift_of_all_cells_V": {"mean": -0.417, "standard_error": 0.074, "cells": 127, "mean_from_the_stack_with_no_layer": -0.151}, "r2SCAN": {"vacuum_step_hafnia_less_silica_eV": -0.926, "slab_gap_eV": 4.51, "highest_filled_state_shares": {"Si": 0.0, "O": 0.95, "Hf": 0.04, "Y": 0.0, "Mg": 0.0}, "lowest_empty_state_shares": {"Si": 0.0, "O": 0.39, "Hf": 0.6, "Y": 0.01, "Mg": 0.0}, "threshold_shift_V": -0.915, "largest_force_left_eV_per_angstrom": 0.201, "dopants": {"Mg": {"effective_coordination_number": 4.15, "oxygen_bond_angstrom": 1.959, "share_of_its_oxygens_on_Si": 0.33, "share_of_its_oxygens_on_Hf": 0.78}, "Y": {"effective_coordination_number": 5.68, "oxygen_bond_angstrom": 2.289, "share_of_its_oxygens_on_Si": 0.41, "share_of_its_oxygens_on_Hf": 0.81}}, "Si_O_Si_bridges": 40, "oxygens_on_one_Si": 16, "O_O_bonds": 0}, "structure_from_the_learned_potentials": {"cell_angstrom": [10.5, 10.5, 29.0], "elements": "Si O O O O Si Si O O O Si O Si O O Si Si O Si Si O O O O O O O Si O O Si O O O O O O O Si O Si Si O O Si O Si O O O O Si O O O O Si O O O Si O O Si O O Si O O Si Si Si O O O O Hf O O Hf Hf O O O O O Hf O O O O O Hf O O O Hf O O O O O O Hf O O Hf Hf Hf O O O O O Hf O O Hf Hf Hf O O Hf O O Hf O O O O Hf Hf O O Hf O Hf O Hf Hf O Hf Hf O Y O O Y Mg O O Mg O O O Y O O O Y O Y Y", "tags": "1111101001001000110101010100110100111100100110101001001000011110010110111121112112111211121211222122111121221212211111122222212121221122221222221111111111111111111", "positions_angstrom": [[8.946, 0.999, 16.628], [3.874, 8.133, 12.297], [2.245, 7.188, 14.161], [0.294, 5.728, 15.385], [9.845, 3.208, 10.332], [1.683, 9.349, 6.071], [9.206, 6.847, 9.787], [3.358, 4.165, 8.666], [4.925, 0.256, 5.828], [8.863, 8.09, 10.801], [9.61, 0.079, 6.255], [5.833, 0.377, 8.295], [3.529, 1.703, 11.539], [0.012, 7.313, 8.947], [5.95, 8.423, 5.499], [5.747, 9.278, 8.565], [8.482, 2.288, 10.192], [0.376, 1.665, 12.736], [7.364, 8.308, 6.343], [6.422, 2.606, 12.4], [2.105, 6.207, 7.914], [0.6, 4.349, 12.47], [8.967, 1.576, 6.077], [7.523, 0.306, 16.447], [4.511, 8.769, 7.62], [5.308, 8.686, 10.038], [7.072, 8.589, 7.926], [4.584, 9.181, 6.025], [9.785, 7.219, 13.224], [2.811, 0.278, 11.803], [1.116, 0.447, 8.376], [5.004, 1.875, 12.155], [8.209, 4.13, 6.767], [3.106, 8.949, 5.348], [8.918, 3.588, 14.202], [1.462, 3.04, 14.646], [8.912, 9.558, 13.158], [7.183, 2.946, 10.988], [8.014, 2.541, 6.999], [8.266, 6.064, 8.667], [7.469, 4.26, 14.5], [0.682, 6.831, 7.542], [0.907, 7.991, 6.464], [2.672, 2.874, 12.252], [3.948, 7.975, 10.677], [1.533, 2.036, 8.361], [9.659, 8.46, 12.212], [8.243, 2.182, 8.571], [1.441, 4.957, 10.143], [2.145, 10.183, 7.382], [6.48, 2.259, 6.591], [1.772, 9.796, 11.018], [10.131, 0.107, 7.812], [10.202, 5.732, 6.886], [9.043, 8.055, 18.005], [7.892, 6.78, 6.174], [8.597, 5.654, 7.118], [3.987, 2.076, 7.401], [8.492, 9.428, 5.935], [9.569, 5.713, 10.886], [1.283, 2.93, 13.06], [3.702, 6.436, 10.11], [8.74, 0.999, 11.126], [5.31, 1.259, 7.032], [0.48, 10.253, 5.377], [3.619, 1.917, 9.957], [3.064, 2.584, 8.599], [0.974, 0.139, 9.929], [2.64, 8.758, 10.136], [2.675, 5.5, 9.234], [3.367, 8.397, 13.893], [0.099, 4.497, 10.884], [5.671, 2.618, 17.848], [3.615, 2.384, 19.36], [2.022, 9.093, 21.839], [7.337, 10.432, 19.771], [0.391, 9.003, 18.172], [8.858, 2.453, 17.422], [9.02, 9.093, 21.837], [5.469, 1.372, 19.461], [1.868, 1.377, 19.413], [3.772, 8.767, 23.651], [9.106, 5.018, 17.984], [3.764, 2.058, 15.973], [0.308, 10.386, 19.969], [2.017, 1.121, 21.637], [7.286, 3.933, 18.193], [3.618, 5.6, 16.14], [3.755, 5.201, 19.881], [5.521, 3.842, 21.837], [7.54, 5.837, 14.852], [9.022, 3.845, 21.841], [7.096, 9.012, 17.989], [2.101, 10.423, 17.868], [3.77, 1.074, 23.592], [0.27, 6.326, 23.602], [3.772, 10.206, 22.121], [5.295, 7.899, 17.89], [7.271, 6.325, 23.597], [2.022, 3.845, 21.836], [5.354, 10.454, 17.937], [7.37, 2.491, 19.661], [3.766, 10.476, 20.016], [3.781, 9.173, 18.501], [0.273, 3.515, 23.65], [9.63, 0.153, 17.83], [5.52, 7.621, 23.227], [0.27, 10.208, 22.122], [5.48, 6.485, 19.522], [7.269, 3.515, 23.652], [0.278, 5.282, 20.1], [0.27, 8.769, 23.65], [9.018, 1.121, 21.64], [3.788, 7.749, 19.919], [2.078, 6.46, 19.572], [0.481, 8.348, 16.234], [1.428, 2.625, 17.538], [9.036, 6.545, 19.486], [1.931, 6.659, 16.205], [9.02, 7.621, 23.228], [9.022, 6.372, 21.643], [3.772, 6.325, 23.599], [5.52, 2.37, 23.227], [5.518, 1.12, 21.641], [0.27, 1.075, 23.594], [9.036, 1.272, 19.594], [7.269, 8.766, 23.652], [6.867, 3.574, 15.868], [5.518, 6.368, 21.644], [1.654, 5.316, 17.863], [9.021, 2.37, 23.226], [2.02, 7.622, 23.231], [2.294, 7.835, 17.902], [7.294, 5.165, 19.954], [0.271, 4.96, 22.128], [5.522, 9.092, 21.835], [3.772, 4.959, 22.126], [7.271, 1.074, 23.598], [9.049, 1.009, 13.124], [7.271, 4.957, 22.125], [2.019, 6.372, 21.646], [2.021, 2.37, 23.223], [7.272, 10.208, 22.124], [3.77, 3.516, 23.651], [10.283, 3.661, 15.898], [0.68, 9.015, 11.918], [5.801, 5.299, 17.87], [9.106, 7.446, 15.401], [0.342, 4.012, 18.699], [2.741, 9.824, 14.385], [7.132, 1.568, 13.47], [0.792, 6.092, 13.477], [0.154, 2.443, 19.793], [4.615, 8.097, 14.841], [7.243, 8.152, 16.202], [5.64, 6.628, 15.927], [6.377, 3.984, 13.28], [9.872, 1.16, 15.314], [7.194, 7.656, 19.565], [2.014, 0.919, 15.691], [0.364, 7.67, 19.655], [5.809, 1.602, 15.88], [3.554, 3.771, 17.52]]}, "structure_after_r2SCAN": {"cell_angstrom": [10.5, 10.5, 29.0], "elements": "Si O O O O Si Si O O O Si O Si O O Si Si O Si Si O O O O O O O Si O O Si O O O O O O O Si O Si Si O O Si O Si O O O O Si O O O O Si O O O Si O O Si O O Si O O Si Si Si O O O O Hf O O Hf Hf O O O O O Hf O O O O O Hf O O O Hf O O O O O O Hf O O Hf Hf Hf O O O O O Hf O O Hf Hf Hf O O Hf O O Hf O O O O Hf Hf O O Hf O Hf O Hf Hf O Hf Hf O Y O O Y Mg O O Mg O O O Y O O O Y O Y Y", "tags": "1111101001001000110101010100110100111100100110101001001000011110010110111121112112111211121211222122111121221212211111122222212121221122221222221111111111111111111", "positions_angstrom": [[9.269, 0.506, 16.396], [4.215, 7.899, 12.347], [2.347, 6.725, 13.761], [0.46, 5.283, 15.068], [9.867, 3.121, 10.252], [1.683, 9.349, 6.071], [9.224, 6.791, 9.791], [3.358, 4.165, 8.666], [4.925, 0.256, 5.828], [8.82, 7.995, 10.801], [9.61, 0.079, 6.255], [5.833, 0.377, 8.295], [3.566, 1.544, 11.47], [0.012, 7.313, 8.947], [5.95, 8.423, 5.499], [5.747, 9.278, 8.565], [8.52, 2.187, 10.154], [0.532, 1.478, 12.49], [7.364, 8.308, 6.343], [6.434, 2.277, 12.324], [2.105, 6.207, 7.914], [0.674, 4.132, 12.366], [8.967, 1.576, 6.077], [7.85, -0.203, 16.314], [4.511, 8.769, 7.62], [5.343, 8.661, 10.031], [7.072, 8.589, 7.926], [4.584, 9.181, 6.025], [9.77, 7.086, 13.158], [2.835, 0.151, 11.783], [1.116, 0.447, 8.376], [5.069, 1.531, 11.999], [8.209, 4.13, 6.767], [3.106, 8.949, 5.348], [9.006, 3.108, 13.676], [1.539, 2.718, 14.546], [8.902, 9.483, 13.093], [7.219, 2.777, 10.983], [8.014, 2.541, 6.999], [8.266, 6.064, 8.667], [7.62, 3.727, 14.299], [0.682, 6.831, 7.542], [0.907, 7.991, 6.464], [2.835, 2.768, 12.221], [4.064, 7.858, 10.719], [1.533, 2.036, 8.361], [9.628, 8.368, 12.202], [8.243, 2.182, 8.571], [1.446, 4.937, 10.114], [2.145, 10.183, 7.382], [6.48, 2.259, 6.591], [1.774, 9.678, 11.033], [10.131, 0.107, 7.812], [10.202, 5.732, 6.886], [9.277, 7.492, 17.649], [7.892, 6.78, 6.174], [8.597, 5.654, 7.118], [3.987, 2.076, 7.401], [8.492, 9.428, 5.935], [9.621, 5.624, 10.86], [1.402, 2.728, 12.952], [3.78, 6.353, 10.088], [8.824, 0.852, 10.975], [5.31, 1.259, 7.032], [0.48, 10.253, 5.377], [3.609, 1.829, 9.904], [3.064, 2.584, 8.599], [1.05, 0.017, 9.894], [2.684, 8.576, 10.291], [2.675, 5.5, 9.234], [3.391, 8.0, 13.817], [0.126, 4.38, 10.824], [5.94, 1.975, 17.534], [3.957, 1.665, 19.113], [2.304, 8.312, 21.483], [7.654, 9.701, 19.415], [0.697, 8.353, 17.841], [9.26, 1.893, 17.322], [9.302, 8.312, 21.482], [5.755, 0.672, 19.132], [2.203, 0.661, 19.119], [4.054, 7.986, 23.296], [9.33, 4.463, 17.575], [4.042, 1.505, 15.648], [0.579, 9.647, 19.631], [2.3, 0.339, 21.282], [7.547, 3.246, 17.916], [3.882, 4.898, 15.769], [4.014, 4.457, 19.467], [5.803, 3.06, 21.482], [7.785, 5.25, 14.771], [9.304, 3.064, 21.485], [7.334, 8.377, 17.727], [2.409, 9.742, 17.548], [4.053, 0.293, 23.236], [0.552, 5.545, 23.246], [4.055, 9.425, 21.765], [5.584, 7.209, 17.632], [7.553, 5.544, 23.241], [2.304, 3.064, 21.48], [5.606, 9.791, 17.571], [7.629, 1.757, 19.359], [4.06, 9.72, 19.668], [4.039, 8.467, 18.124], [0.556, 2.734, 23.295], [10.11, -0.396, 17.432], [5.803, 6.84, 22.872], [0.552, 9.427, 21.766], [5.73, 5.781, 19.193], [7.552, 2.734, 23.297], [0.546, 4.53, 19.731], [0.552, 7.988, 23.295], [9.301, 0.34, 21.285], [4.032, 7.016, 19.565], [2.318, 5.729, 19.207], [0.768, 7.774, 15.923], [1.85, 1.91, 17.386], [9.309, 5.871, 19.144], [2.26, 6.06, 15.829], [9.302, 6.84, 22.872], [9.304, 5.591, 21.288], [4.054, 5.544, 23.244], [5.802, 1.588, 22.871], [5.801, 0.339, 21.285], [0.553, 0.294, 23.238], [9.363, 0.593, 19.271], [7.551, 7.985, 23.296], [7.427, 2.858, 15.672], [5.801, 5.587, 21.288], [1.884, 4.639, 17.462], [9.303, 1.589, 22.871], [2.302, 6.841, 22.876], [2.536, 7.134, 17.592], [7.559, 4.433, 19.617], [0.554, 4.179, 21.773], [5.804, 8.31, 21.48], [4.054, 4.178, 21.77], [7.554, 0.293, 23.242], [9.175, 0.915, 12.96], [7.554, 4.176, 21.77], [2.302, 5.591, 21.291], [2.303, 1.589, 22.868], [7.554, 9.427, 21.768], [4.053, 2.735, 23.296], [10.205, 3.34, 15.588], [0.648, 8.91, 11.886], [6.071, 4.644, 17.495], [9.294, 6.936, 15.342], [0.642, 3.233, 18.353], [2.788, 9.442, 14.163], [7.15, 1.206, 13.342], [0.751, 5.907, 13.21], [0.474, 1.718, 19.554], [4.219, 7.536, 15.162], [7.341, 7.682, 15.848], [5.789, 6.07, 15.683], [6.332, 3.601, 13.292], [10.044, 0.883, 15.04], [7.481, 6.925, 19.237], [2.178, 0.539, 15.51], [0.6, 6.94, 19.281], [6.065, 0.928, 15.592], [3.844, 3.147, 17.258]]}, "run_times": ["melt and quench of 2 cells with the learned potential PET-MAD, 64 runs (163 atoms): 2,088 to 6,359 s each on 4 vCPUs (AMD EPYC, Intel Xeon).", "r²SCAN relaxation, 127 runs (163 atoms): 118 to 863 s each on 16 vCPUs (AMD EPYC, Intel Xeon).", "HSE06 single point, 4 runs (163 atoms): 732 to 803 s each on 16 vCPUs (AMD EPYC, Intel Xeon)."]}